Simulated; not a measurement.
{"formula": "Ra4ZrRu3O12", "space_group": "R-3m", "property": "Mössbauer parameters", "of": {"nucleus": "99Ru"}, "method": {"name": "r²SCAN", "program": "dft", "known_error": "In our tests its isomer shifts missed 11 measured ones by 0.06 mm/s on average, of a range of 1.9."}, "notes": ["The parameters are for atoms at rest. Velocities are for the γ ray of 89.4 keV. The coupling is eQVzz, for the excited level's tabulated quadrupole moment Q of +231 mb (Stone, IAEA, INDC(NDS)-0833, 2021). A site's number counts its element's sites in the structure's order.", "The hyperfine field rests on the calculated magnetic order, leaves out its orbital and dipolar parts, which can be as large, and isn't given as a value. In our tests on two oxides, with parallel spins, it was 0.9 and 2.9 times the measured one.", "The isomer shift is against Ru metal, from the density at the nucleus by a straight line that is fitted to the measured shifts of 11 sites. Four of those are complex ions, which we calculated in salts of our own choice. We haven't compared this nucleus's calculated couplings with measured ones.", "The gradients are those of the magnetic state, whose order, uneven filling of the orbitals or slight distortion can give a site a gradient or an asymmetry that the structure's symmetry forbids.", "The gradient at Ru depends on how its open d shell is filled, which spin–orbit coupling, left out here, can change. In our tests on four salts of Fe with nearly degenerate d orbitals, the splittings were mostly 1.6 to 3 times too large.", "The remaining notes are on the crystal's structure and ground state.", "Nearly all the compounds of Ra from which the hull is built are copies of like elements' compounds, so a missing competing phase is likelier than usual.", "The magnetic orders were compared without spin–orbit coupling, which is strong on Ru, and can change which is lowest.", "r²SCAN can choose the wrong magnetic order, or give one to a crystal that really has none."], "caution": "The crystal's structure or ground state is in some doubt; see the notes after the results.", "structure": {"cell": {"a": 5.908, "c": 29.069}, "sites": [["Ra", "6c", 0, 0, 0.1286], ["Ra", "6c", 0, 0, 0.2873], ["Zr", "3a", 0, 0, 0], ["Ru", "3b", 0, 0, 0.5], ["Ru", "6c", 0, 0, 0.4124], ["O", "18h", 0.1516, 0.8484, 0.4555], ["O", "18h", 0.1638, 0.8362, 0.6258]], "relaxed_in": "r²SCAN", "starting_structure": "a guess, made by putting other elements into another crystal's structure, with its cell estimated from like compounds, by learned potentials and a fit to DFT's volumes"}, "values": {"sites": {"Ru1": {"isomer_shift_mm_per_s": -0.36, "quadrupole_coupling_mm_per_s": 0.73, "Vzz_1e21_V_per_m2": 9.4, "asymmetry": 0.06, "Vzz_axis": "along c", "contact_hyperfine_field_T": null}, "Ru2": {"isomer_shift_mm_per_s": -0.22, "quadrupole_coupling_mm_per_s": -0.39, "Vzz_1e21_V_per_m2": -4.97, "asymmetry": 0.05, "Vzz_axis": "along c", "contact_hyperfine_field_T": null}}, "mean_isomer_shift_mm_per_s": -0.26}, "ground_state": {"method": "r²SCAN", "program": "dft", "energy_above_hull_meV_per_atom": 0, "magnetic_order": "antiferromagnetic"}, "notes_on_the_results": {"notes": ["At Ru1 the calculation gives a contact hyperfine field of zero.", "At Ru2 the calculation gives a contact hyperfine field of size 31.5 T.", "By Löwdin's projections, Ru1's d orbitals hold 6.49 electrons, and dxy + dx²−y² − (dxz + dyz)/2 − dz² is +0.40, with z along the axis of Vzz; Ru2's d orbitals hold 6.22 electrons, and dxy + dx²−y² − (dxz + dyz)/2 − dz² is −0.13, with z along the axis of Vzz. These counts move charge from anions to cations, so they compare only between sites with like neighbours, and to about 0.03 electron. A positive imbalance makes Vzz more positive, but uneven p orbitals, which aren't counted, often outweigh it.", "The remaining notes are on the crystal's structure and ground state.", "Without a U, the gap in r²SCAN of a compound with moments on an open d shell can be several times too narrow."]}, "run_times": {"this_property": ["r²SCAN single point with electric field gradients (40 atoms, 100 k-points, spin-polarised): 3.5 min on 16 vCPUs (Intel Xeon).", "r²SCAN single point (40 atoms, 100 k-points, spin-polarised): 4.6 min on 16 vCPUs (Intel Xeon).", "Together these used 2.2 vCPU-hours."]}}